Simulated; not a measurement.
{"formula": "YGaO3", "space_group": "P6_3/mmc", "property": "Seebeck coefficient against doping and temperature", "of": {"carriers": "electrons"}, "method": {"name": "Boltzmann equation at a constant relaxation time, on HSE06's bands with spin–orbit coupling, as our own script fitted them to its levels and r²SCAN's", "program": "The DFT code and BoltzTraP2 26.3.1", "known_error": "In our only tests with gaps over 1 eV in r²SCAN, on three oxides and TiCoSb, whose gaps reach 2.2 eV, it fell short of all 14 measured coefficients, typically by a third. Our checks add no k-points between the lines that a note describes, so a value can occasionally be off by several times what they show, above all where many bands cross near an edge, as in a supercell."}, "notes": ["Each mass is that of one parabolic band with as many electrons and the same conductivity or Seebeck coefficient.", "The values without an axis are for grains of all orientations side by side.", "While one sign of carrier conducts, the coefficient depends on how the relaxation time changes with energy, and not on its length. The second set of values has scattering in proportion to the density of states, which in doped crystals missed measurements by more, nearly always falling short, and sometimes had the wrong sign.", "The highest power factor is sought among the dopings of 10¹⁷ to 10²¹ per cm³ that give the coefficient the carriers' own sign, and leave the Fermi level within 0.5 eV of the gap.", "Doping only moves the Fermi level in the static crystal's bands, which is crude at 10²¹ per cm³. Phonon drag and polarons are left out, and whether the crystal can be so doped or so heated isn't calculated.", "The remaining notes are on the crystal's structure and ground state.", "Another structure of this formula, one from the Materials Project in space group P6_3cm, lies 18 meV per atom below the crystal.", "The gap in r²SCAN is typically 20 to 30% too narrow, by our tests."], "caution": "The crystal's structure or ground state is in some doubt; see the notes after the results.", "structure": {"cell": {"a": 3.52, "c": 11.52}, "sites": [["Y", "2a", 0, 0, 0], ["Ga", "2c", "1/3", "2/3", 0.25], ["O", "2b", 0, 0, 0.25], ["O", "4f", "1/3", "2/3", 0.0871]], "relaxed_in": "r²SCAN", "starting_structure": "a calculated one from the Alexandria database"}, "values": {"net_doping_per_cm3": [1e+18, 1e+19, 1e+20, 1e+21], "seebeck_coefficient_microvolt_per_K": {"300 K": [-366, -180, -52, null], "600 K": [-457, -263, -99, null], "900 K": [-510, -314, -137, null]}, "seebeck_coefficient_with_scattering_by_density_of_states_microvolt_per_K": {"300 K": [-321, -140, -31, null], "600 K": [-409, -217, -64, null], "900 K": [-460, -265, -94, null]}, "seebeck_coefficient_by_axis_microvolt_per_K": {"a": {"300 K": [-366, -180, -53, null], "600 K": [-457, -263, -100, null], "900 K": [-511, -315, -138, null]}, "c": {"300 K": [-366, null, null, null], "600 K": [-455, -261, -98, null], "900 K": [-508, -312, -135, null]}}, "conductivity_over_relaxation_time_1e18_per_ohm_m_s": {"300 K": [0.074, 0.74, 6.9, null], "600 K": [0.072, 0.72, 6.8, null], "900 K": [0.07, 0.69, 6.6, null]}, "conductivity_over_relaxation_time_by_axis_1e18_per_ohm_m_s": {"a": {"300 K": [0.078, 0.78, 7.3, null], "600 K": [0.076, 0.76, 7.2, null], "900 K": [0.074, 0.73, 7.0, null]}, "c": {"300 K": [0.067, null, null, null], "600 K": [0.064, 0.63, 5.9, null], "900 K": [0.061, 0.61, 5.8, null]}}, "fermi_level_above_the_conduction_band_bottom_eV": {"300 K": [-0.04, 0.03, 0.2, null], "600 K": [-0.14, -0.02, 0.19, null], "900 K": [-0.27, -0.08, 0.17, null]}, "conductivity_mass_in_electron_masses": {"300 K": [0.38, 0.38, 0.41, null], "600 K": [0.39, 0.39, 0.42, null], "900 K": [0.4, 0.41, 0.43, null]}, "seebeck_mass_in_electron_masses": {"300 K": [0.37, 0.37, 0.38, null], "600 K": [0.38, 0.38, 0.38, null], "900 K": [0.38, 0.38, 0.39, null]}, "highest_power_factor_over_relaxation_time_1e10_W_per_m_K2_s": {"300 K": 2.5, "600 K": 7.0, "900 K": 12}, "doping_at_that_power_factor_per_cm3": {"300 K": 2e+19, "600 K": 5e+19, "900 K": 1e+20}, "seebeck_coefficient_at_that_power_factor_microvolt_per_K": {"300 K": -132, "600 K": -136, "900 K": -137}, "gap_of_these_bands_eV": 4.38}, "ground_state": {"method": "r²SCAN", "program": "dft", "energy_above_hull_meV_per_atom": 56, "magnetic_order": "none"}, "notes_on_the_results": {"notes": ["The bands are r²SCAN's, corrected by a fit to HSE06's own levels at 41 k-points. Near the edges the fit misses a point that is left out of it by about 7 meV, on average.", "The bands have a gap of 4.38 eV, against a gap of 3.30 eV in r²SCAN with spin–orbit coupling.", "Within 0.3 eV of their bottom, the conduction bands have minima at Γ (one valley).", "The sums count the calculated bands' states within 1.2 eV of the band edges, with BoltzTraP2's limit on the Fermi function's argument (fd._FD_XMAX) set to 60. For the second set, our script finds the mean squared velocity at each energy in bins of 0.005 meV, on up to eight randomly shifted k-meshes.", "BoltzTraP2 interpolated the bands from 198 k-points that symmetry leaves distinct, and misses further points near the edges by about 2 meV. The crystal's lattice planes lie up to 11.5 Å apart, so each k-point near a band edge was put on a line of 16 across the zone, at right angles to those planes. As a check, the sums were repeated with lines of half as many, and with a Fourier series that is smoother from one line to the next, each time with other random shifts. That changes the given tables of Seebeck coefficients and conductivities by 5% or less, with a coefficient's size taken as at least 86 μV/K and at most 500. Any that it changes by over 5%, or doesn't give, is null, as is an axis's coefficient wherever its conductivity is. So is any mass or power factor that rests on one, or itself changes by over 10%, or whose best doping isn't settled.", "A Seebeck coefficient is also null where the Fermi level would lie over 0.5 eV beyond the gap, which wasn't calculated.", "The remaining notes are on the crystal's structure and ground state.", "Another structure of this formula, one built by analogy in space group Pnma, lies 25 meV per atom below the crystal."]}, "run_times": {"this_property": ["r²SCAN+SOC single point with band energies, 2 runs (10 atoms, 98 k-points): 12 s (bands at 48 k-points) and 24 s (bands at 66 k-points) on 16 vCPUs (Intel Xeon).", "r²SCAN+SOC single point with band energies (10 atoms, 98 k-points, bands at 10 k-points): 9 s on 4 vCPUs (Intel Xeon).", "Gaussian-process model of a hybrid's correction to the bands, 3 runs: 1 s each on 4 vCPUs (AMD EPYC), summing to 3 s.", "HSE06+SOC single point with band energies, 2 runs (10 atoms, 50 k-points, light settings): 36 s (bands at 13 k-points) and 43 s (bands at 18 k-points) on 16 vCPUs (AMD EPYC).", "r²SCAN+SOC single point with band energies (10 atoms, 98 k-points, bands at 130 k-points): 20 s on 16 vCPUs (Intel Xeon).", "BoltzTraP2, band interpolation and Boltzmann transport, 3 runs (10 atoms, 8 bands): from 6 s (110 irreducible k-points) to 10 s (198 irreducible k-points) on 4 vCPUs (AMD EPYC), summing to 25 s.", "BoltzTraP2, band interpolation and search for valleys (10 atoms, 8 bands, 74 irreducible k-points): 1 s on 4 vCPUs (AMD EPYC).", "Together these used 39 vCPU-minutes."]}}